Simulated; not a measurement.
{"material": "Sc₂Sb on GaN(000-1)", "family": "contacts to nitride semiconductors", "design": {"semiconductor": "GaN", "face": "(000-1)", "contact": "Sc2Sb"}, "name": "Sc₂Sb on GaN(000-1)", "semiconductor": "GaN", "semiconductor_face": "(000-1)", "contact": "Sc2Sb", "contact_structure": "relaxed from COD 8100587", "contact_space_group": "P4/nmm", "spin": "none, so any magnetic order is left out", "terminating_element": null, "segregated_element": null, "method": "Periodic cells of alternating semiconductor and contact, each with two interfaces and its own orientation of the contact, which takes the strain. The learned potential PET-MAD chose each cell's endings and arrangement. Our DFT code then relaxed all but the semiconductor's middle in r²SCAN (PAW, 480 eV). A barrier joins r²SCAN's Fermi level to the bulk's HSE06 band edges through the electrostatic potential in that middle, with spin–orbit coupling in the valence edge. It is the named face's, and the interface energy is the mean of that face's and the opposite one's. The interface energy is against the bulk semiconductor and the strained contact, whose strain energy is the learned potential's, at the chemical potentials given, which are in the middle of any range that is left free, and against the pure element for any added atoms. That with no reservoir has each cell at the potentials that favour it least, of those that the two crystals allow. A relaxation has settled once its forces are under 0.12 eV/Å and the next step promises under 0.03 eV, or once they are under 0.35 eV/Å and two steps have gained under 0.03 eV.", "check_against_measurements": {"summary": "This method failed its comparison with measurements on such contacts. Against published electron barriers of 13 contacts on GaN and AlN, it was 1.16 eV off (root mean square), though studies of n-type and p-type layers differ by more than that among themselves. Within one study, the difference between two contacts was 1.00 eV off, which is worse than the 0.42 eV of predicting none. AlGaN₂, BN, most compounds and interface energies are unchecked. That comparison came before the search was made to favour stoichiometric faces, and a rerun of most of its cases was still worse than predicting none. The calculated gaps of GaN and AlN are 3.15 and 5.61 eV, against a measured 3.43 (Liu et al., MRS Proceedings) and 6.02 (Physical Review B 82, 075208, 2010). So these values are this method's, and aren't known to be a real contact's.", "properties": {}}, "notes": ["on this polar face the barrier is rough, as the potential's slope in the semiconductor's middle is followed in a straight line to the face", "every interface is clean and at 0 K; the search lets the outer 3 to 4 Å of each crystal mix, which for a reactive metal can take up most or all of the contact, as that may be only 11 Å thick", "the search is short and can miss the lowest arrangement, and the barriers have no image lowering or band bending", "the k-mesh is shifted to leave out the zone's centre, so states at a band's very edge aren't sampled; a negative barrier means that the Fermi level lies in the band, and its size is rough", "VASP supplied the band edges' small steps from the k-mesh to the true extrema, and the spin–orbit shift", "in choosing the cells, any more or less N than a stoichiometric face has was priced at whichever end of the semiconductor's range of chemical potentials favours it least", "the search could add or remove outer atoms, so the element that meets the contact needn't be the one that usually ends this face"], "caution": "Some of these results are doubtful; see the notes after them.", "electron_barrier_eV": -0.07, "hole_barrier_eV": 3.23, "hse06_band_gap_eV": 3.15, "interface_energy_J_per_m2": -0.09, "interface_energy_with_no_reservoir_J_per_m2": 0.69, "values_are": "means over the cells", "cells_without_a_result": 0, "barrier_standard_error_eV": 0.27, "barrier_standard_error_is": "from the 0.27 eV by which such a contact's cells usually scatter", "chemical_potentials_against_the_elements_eV": {"Ga": -0.65, "N": -0.65, "Sc": -0.69, "Sb": -1.37}, "cells": [{"contact_face": "(100)", "contact_strains_percent": [0.0, -6.5], "area_angstrom2": 61.6, "formula": "Ga63N69Sb15Sc33", "electron_barrier_eV": -0.07, "hole_barrier_eV": 3.23, "interface_energy_J_per_m2": -0.09, "rough_electron_barrier_at_the_opposite_face_eV": 2.1, "depth_of_the_deepest_atom_whose_bonding_differs_from_the_bulks_angstrom": 5.5, "k_mesh": [4, 4, 1], "largest_force_eV_per_angstrom": 0.051, "relaxation_settled": true, "thickest_mixed_layer_angstrom": 1.8, "contact_atoms": 48, "contact_atoms_over_3.6_angstrom_from_the_semiconductors": 27, "structure_from_the_learned_potential": {"lattice_angstrom": [[6.377, 5.523, 0.0], [-7.971, 2.761, 0.0], [-1.309, -0.288, 43.241]], "species": ["Sb", "Sb", "Sc", "Sc", "Sc", "Sc", "N", "N", "N", "N", "Sc", "Sc", "Sb", "Sc", "Sc", "Sc", "N", "N", "N", "Ga", "Ga", "N", "N", "Ga", "Ga", "N", "Ga", "Ga", "N", "N", "Ga", "N", "Ga", "N", "Ga", "N", "N", "Ga", "N", "N", "Ga", "Ga", "Ga", "Ga", "N", "Ga", "Ga", "Ga", "Ga", "Ga", "Ga", "Ga", "N", "N", "N", "N", "N", "N", "N", "Ga", "Ga", "Ga", "Ga", "Ga", "Ga", "Ga", "N", "N", "N", "N", "N", "N", "N", "Ga", "Ga", "Ga", "Ga", "Ga", "Ga", "Ga", "N", "N", "N", "N", "N", "N", "N", "Ga", "Ga", "Ga", "Ga", "Ga", "Ga", "Ga", "N", "N", "N", "N", "N", "N", "N", "Ga", "Ga", "Ga", "Ga", "Ga", "Ga", "Ga", "N", "N", "N", "N", "N", "N", "N", "Ga", "Ga", "Ga", "Ga", "Ga", "Ga", "Ga", "N", "N", "N", "N", "N", "N", "N", "Ga", "Ga", "Ga", "Ga", "Ga", "Ga", "Ga", "N", "N", "N", "N", "N", "N", "N", "Sc", "Sc", "Sc", "Sc", "N", "Sb", "Sb", "Sc", "Sc", "Sb", "Sc", "Sc", "Sb", "Sb", "Sb", "Sc", "Sc", "Sc", "Sc", "Sc", "Sc", "Sb", "Sb", "Sc", "Sc", "Sb", "Sb", "Sc", "Sc", "Sc", "Sc", "Sc", "Sc", "Sb", "Sb", "Sc", "Sc"], "cartesian_positions_angstrom": [[-0.303, 2.578, -16.916], [2.992, 5.398, -16.937], [-3.521, 5.848, -16.394], [-3.26, 2.724, -16.375], [-6.192, 3.527, -16.151], [0.17, 5.583, -16.128], [-4.883, 4.841, -15.184], [-5.264, 2.084, -15.059], [0.558, 4.517, -14.376], [-2.466, 2.796, -14.424], [-2.068, 0.781, -14.37], [2.411, 3.686, -13.882], [-2.082, 6.733, -13.965], [-4.252, 3.472, -13.724], [0.935, 6.291, -13.413], [-1.154, 3.981, -13.449], [2.861, 5.605, -13.286], [2.436, 3.187, -11.675], [-4.0, 3.289, -11.529], [2.55, 5.123, -11.412], [-2.354, 7.794, -11.396], [-0.835, 3.344, -11.463], [0.814, 5.997, -11.266], [0.8, 2.455, -10.899], [-4.047, 5.106, -10.702], [-7.214, 3.27, -10.895], [-2.411, 2.408, -10.77], [-5.518, 2.342, -10.768], [-2.309, 0.403, -10.609], [-2.357, 6.076, -10.584], [-0.71, 5.082, -10.555], [0.764, 2.526, -8.931], [-7.21, 3.344, -8.823], [-2.459, 2.489, -8.839], [-2.314, 0.558, -8.595], [-4.081, 5.176, -8.658], [-5.544, 2.342, -8.831], [-2.384, 6.166, -8.576], [-0.688, 5.135, -8.504], [2.561, 5.268, -7.638], [-0.861, 3.214, -7.985], [-4.044, 3.285, -7.985], [2.268, 3.18, -7.86], [0.928, 6.085, -8.218], [5.728, 5.244, -7.792], [-4.734, 2.835, -5.666], [-3.206, 5.487, -5.18], [-1.506, 2.786, -5.653], [0.018, 5.497, -5.206], [-0.103, 0.006, -5.71], [1.621, 2.707, -5.611], [3.111, 5.512, -5.639], [-6.438, 3.617, -4.953], [3.212, 3.707, -4.868], [-3.127, 3.664, -4.83], [-1.597, 6.448, -4.991], [-1.655, 0.908, -4.977], [0.068, 3.676, -4.822], [1.587, 6.482, -4.919], [-6.377, 3.682, -2.917], [3.188, 3.682, -2.917], [-3.188, 3.682, -2.917], [-1.594, 6.443, -2.917], [-1.594, 0.92, -2.917], [0.0, 3.682, -2.917], [1.594, 6.443, -2.917], [-4.783, 2.761, -2.277], [-3.188, 5.522, -2.277], [-1.594, 2.761, -2.277], [0.0, 5.522, -2.277], [0.0, 0.0, -2.277], [1.594, 2.761, -2.277], [3.188, 5.522, -2.277], [-4.783, 2.761, -0.32], [-3.188, 5.522, -0.32], [-1.594, 2.761, -0.32], [0.0, 5.522, -0.32], [0.0, 0.0, -0.32], [1.594, 2.761, -0.32], [3.188, 5.522, -0.32], [-6.377, 3.682, 0.32], [3.188, 3.682, 0.32], [-3.188, 3.682, 0.32], [-1.594, 6.443, 0.32], [-1.594, 0.92, 0.32], [0.0, 3.682, 0.32], [1.594, 6.443, 0.32], [-6.377, 3.682, 2.277], [3.188, 3.682, 2.277], [-3.188, 3.682, 2.277], [-1.594, 6.443, 2.277], [-1.594, 0.92, 2.277], [0.0, 3.682, 2.277], [1.594, 6.443, 2.277], [-4.783, 2.761, 2.917], [-3.188, 5.522, 2.917], [-1.594, 2.761, 2.917], [0.0, 5.522, 2.917], [0.0, 0.0, 2.917], [1.594, 2.761, 2.917], [3.188, 5.522, 2.917], [-4.786, 2.771, 4.86], [-3.185, 5.524, 4.858], [-1.585, 2.761, 4.86], [-0.003, 5.526, 4.863], [0.004, 0.001, 4.857], [1.588, 2.766, 4.86], [3.188, 5.524, 4.865], [-6.384, 3.69, 5.526], [3.187, 3.674, 5.505], [-3.182, 3.679, 5.502], [-1.597, 6.449, 5.524], [-1.586, 0.917, 5.512], [-0.001, 3.688, 5.532], [1.588, 6.454, 5.504], [1.579, 6.471, 7.432], [-3.169, 3.67, 7.425], [3.179, 3.658, 7.434], [-6.393, 3.715, 7.462], [-1.577, 0.898, 7.442], [-1.594, 6.455, 7.459], [0.001, 3.696, 7.475], [3.174, 5.513, 8.022], [-4.784, 2.808, 8.088], [-0.007, 5.55, 8.12], [-3.18, 5.5, 8.097], [-1.59, 2.731, 8.111], [1.587, 2.784, 8.159], [-1.579, 8.279, 8.176], [3.12, 5.5, 9.911], [-4.826, 2.878, 9.995], [0.046, 5.626, 10.046], [-3.207, 5.434, 10.001], [-1.562, 2.636, 10.025], [1.582, 2.858, 10.114], [-7.912, 2.775, 10.122], [1.63, 6.555, 10.611], [-0.059, 3.753, 10.718], [3.262, 3.685, 10.726], [-1.67, 0.773, 10.741], [-3.09, 3.614, 10.855], [-6.374, 3.781, 10.827], [-1.668, 6.384, 10.898], [4.624, 4.612, 12.128], [-3.675, 1.841, 12.261], [-1.365, 4.475, 12.15], [-6.129, 4.333, 12.909], [-4.825, 2.922, 13.577], [1.997, 4.726, 13.688], [-1.172, 1.869, 13.765], [0.709, 7.052, 14.933], [-3.401, 3.536, 15.046], [-2.09, 6.125, 14.722], [0.12, 3.663, 15.621], [3.777, 5.783, 15.873], [-6.12, 4.275, 16.131], [1.319, 5.369, 17.722], [-1.824, 2.657, 17.701], [-4.7, 2.682, 17.904], [-1.672, 5.662, 17.61], [3.135, 3.207, 18.205], [0.031, 0.537, 18.245], [3.346, 6.299, 19.914], [0.135, 3.558, 19.958], [-2.798, 6.924, 20.161], [-5.972, 4.172, 20.227], [0.1, 6.737, 20.072], [-3.011, 4.04, 20.048], [1.51, 5.17, 22.148], [-1.672, 2.438, 22.154], [-4.582, 2.582, 22.236], [-1.442, 5.351, 22.286], [3.383, 3.068, 22.357], [0.146, 0.282, 22.325], [3.501, 6.147, 24.217], [0.258, 3.392, 24.272], [-2.633, 6.786, 24.732], [-5.868, 3.995, 24.522], [0.234, 6.642, 24.365], [-2.935, 3.91, 24.517]]}, "structure_relaxed_in_r2scan": {"lattice_angstrom": [[6.377, 5.523, 0.0], [-7.971, 2.761, 0.0], [-1.275, -0.18, 43.243]], "species": ["Sb", "Sb", "Sc", "Sc", "Sc", "Sc", "N", "N", "N", "N", "Sc", "Sc", "Sb", "Sc", "Sc", "Sc", "N", "N", "N", "Ga", "Ga", "N", "N", "Ga", "Ga", "N", "Ga", "Ga", "N", "N", "Ga", "N", "Ga", "N", "Ga", "N", "N", "Ga", "N", "N", "Ga", "Ga", "Ga", "Ga", "N", "Ga", "Ga", "Ga", "Ga", "Ga", "Ga", "Ga", "N", "N", "N", "N", "N", "N", "N", "Ga", "Ga", "Ga", "Ga", "Ga", "Ga", "Ga", "N", "N", "N", "N", "N", "N", "N", "Ga", "Ga", "Ga", "Ga", "Ga", "Ga", "Ga", "N", "N", "N", "N", "N", "N", "N", "Ga", "Ga", "Ga", "Ga", "Ga", "Ga", "Ga", "N", "N", "N", "N", "N", "N", "N", "Ga", "Ga", "Ga", "Ga", "Ga", "Ga", "Ga", "N", "N", "N", "N", "N", "N", "N", "Ga", "Ga", "Ga", "Ga", "Ga", "Ga", "Ga", "N", "N", "N", "N", "N", "N", "N", "Ga", "Ga", "Ga", "Ga", "Ga", "Ga", "Ga", "N", "N", "N", "N", "N", "N", "N", "Sc", "Sc", "Sc", "Sc", "N", "Sb", "Sb", "Sc", "Sc", "Sb", "Sc", "Sc", "Sb", "Sb", "Sb", "Sc", "Sc", "Sc", "Sc", "Sc", "Sc", "Sb", "Sb", "Sc", "Sc", "Sb", "Sb", "Sc", "Sc", "Sc", "Sc", "Sc", "Sc", "Sb", "Sb", "Sc", "Sc"], "cartesian_positions_angstrom": [[-0.419, 2.563, -16.93], [2.865, 5.388, -16.948], [-3.68, 5.801, -16.392], [-3.404, 2.711, -16.314], [-6.351, 3.437, -16.048], [0.052, 5.525, -16.115], [-4.984, 4.806, -15.203], [-5.269, 2.088, -15.022], [0.454, 4.494, -14.386], [-2.551, 2.828, -14.412], [-2.153, 0.796, -14.337], [2.279, 3.633, -13.896], [-2.072, 6.8, -14.173], [-4.337, 3.471, -13.662], [0.9, 6.266, -13.409], [-1.251, 4.009, -13.408], [2.812, 5.528, -13.3], [2.354, 3.073, -11.724], [-4.084, 3.167, -11.521], [2.471, 5.014, -11.413], [-2.42, 7.711, -11.325], [-0.913, 3.203, -11.513], [0.728, 5.882, -11.337], [0.723, 2.344, -10.889], [-4.149, 4.987, -10.693], [-7.26, 3.161, -10.903], [-2.486, 2.31, -10.745], [-5.579, 2.187, -10.706], [-2.39, 0.31, -10.621], [-2.451, 5.942, -10.708], [-0.771, 4.957, -10.584], [0.706, 2.426, -8.922], [-7.247, 3.243, -8.791], [-2.528, 2.381, -8.824], [-2.394, 0.452, -8.573], [-4.16, 5.068, -8.68], [-5.62, 2.192, -8.792], [-2.447, 6.048, -8.636], [-0.798, 4.987, -8.664], [2.534, 5.178, -7.612], [-0.93, 3.145, -8.006], [-4.125, 3.162, -7.975], [2.22, 3.138, -7.856], [0.681, 5.993, -7.845], [5.665, 5.13, -7.822], [-4.726, 2.791, -5.618], [-3.191, 5.508, -5.169], [-1.479, 2.804, -5.627], [0.054, 5.567, -5.514], [-0.108, -0.031, -5.647], [1.59, 2.713, -5.582], [3.088, 5.499, -5.635], [-6.428, 3.613, -4.919], [3.202, 3.694, -4.847], [-3.117, 3.681, -4.83], [-1.599, 6.458, -4.892], [-1.65, 0.913, -4.961], [0.066, 3.725, -4.81], [1.638, 6.494, -4.82], [-6.377, 3.682, -2.917], [3.188, 3.682, -2.917], [-3.188, 3.682, -2.917], [-1.594, 6.443, -2.917], [-1.594, 0.92, -2.917], [0.0, 3.682, -2.917], [1.594, 6.443, -2.917], [-4.783, 2.761, -2.277], [-3.188, 5.522, -2.277], [-1.594, 2.761, -2.277], [0.0, 5.522, -2.277], [0.0, 0.0, -2.277], [1.594, 2.761, -2.277], [3.188, 5.522, -2.277], [-4.783, 2.761, -0.32], [-3.188, 5.522, -0.32], [-1.594, 2.761, -0.32], [0.0, 5.522, -0.32], [0.0, 0.0, -0.32], [1.594, 2.761, -0.32], [3.188, 5.522, -0.32], [-6.377, 3.682, 0.32], [3.188, 3.682, 0.32], [-3.188, 3.682, 0.32], [-1.594, 6.443, 0.32], [-1.594, 0.92, 0.32], [0.0, 3.682, 0.32], [1.594, 6.443, 0.32], [-6.377, 3.682, 2.277], [3.188, 3.682, 2.277], [-3.188, 3.682, 2.277], [-1.594, 6.443, 2.277], [-1.594, 0.92, 2.277], [0.0, 3.682, 2.277], [1.594, 6.443, 2.277], [-4.783, 2.761, 2.917], [-3.188, 5.522, 2.917], [-1.594, 2.761, 2.917], [0.0, 5.522, 2.917], [0.0, 0.0, 2.917], [1.594, 2.761, 2.917], [3.188, 5.522, 2.917], [-4.786, 2.768, 4.86], [-3.184, 5.521, 4.857], [-1.584, 2.758, 4.86], [-0.002, 5.523, 4.863], [0.005, -0.001, 4.856], [1.589, 2.763, 4.86], [3.189, 5.52, 4.865], [-6.383, 3.688, 5.524], [3.189, 3.67, 5.504], [-3.179, 3.677, 5.501], [-1.595, 6.448, 5.519], [-1.584, 0.915, 5.51], [0.002, 3.686, 5.532], [1.59, 6.451, 5.504], [1.584, 6.467, 7.443], [-3.166, 3.669, 7.434], [3.184, 3.652, 7.442], [-6.39, 3.71, 7.47], [-1.574, 0.896, 7.45], [-1.591, 6.451, 7.462], [0.004, 3.691, 7.486], [3.18, 5.507, 8.011], [-4.78, 2.804, 8.081], [-0.004, 5.545, 8.113], [-3.173, 5.5, 8.092], [-1.587, 2.729, 8.106], [1.592, 2.779, 8.156], [-1.577, 8.275, 8.166], [3.134, 5.482, 9.918], [-4.821, 2.868, 10.009], [0.042, 5.614, 10.057], [-3.197, 5.435, 10.022], [-1.567, 2.638, 10.042], [1.587, 2.844, 10.139], [-7.921, 2.767, 10.138], [1.635, 6.538, 10.587], [-0.057, 3.746, 10.708], [3.269, 3.682, 10.713], [-1.672, 0.776, 10.724], [-3.098, 3.61, 10.831], [-6.374, 3.762, 10.818], [-1.657, 6.381, 10.887], [4.631, 4.609, 12.198], [-3.683, 1.797, 12.278], [-1.332, 4.465, 12.205], [-6.119, 4.298, 12.956], [-4.826, 2.873, 13.544], [1.981, 4.712, 13.667], [-1.174, 1.867, 13.763], [0.669, 7.025, 14.945], [-3.4, 3.496, 15.053], [-2.16, 6.111, 14.733], [0.154, 3.621, 15.654], [3.734, 5.807, 15.89], [-6.097, 4.224, 16.077], [1.34, 5.318, 17.753], [-1.795, 2.624, 17.71], [-4.678, 2.629, 17.878], [-1.617, 5.59, 17.613], [3.207, 3.169, 18.057], [0.039, 0.463, 18.119], [3.346, 6.281, 19.965], [0.121, 3.554, 19.966], [-2.791, 6.892, 20.07], [-5.982, 4.173, 20.115], [0.114, 6.72, 20.048], [-3.014, 4.008, 20.009], [1.478, 5.207, 22.17], [-1.715, 2.47, 22.161], [-4.643, 2.64, 22.205], [-1.484, 5.385, 22.256], [3.358, 3.105, 22.21], [0.095, 0.292, 22.196], [3.447, 6.224, 24.244], [0.183, 3.424, 24.293], [-2.718, 6.83, 24.635], [-5.935, 4.047, 24.477], [0.149, 6.705, 24.343], [-3.017, 3.963, 24.463]]}}], "notes_on_the_results": {"notes": ["in cell 1 the two interfaces together hold much more N than the semiconductor's formula gives, as the search could add and remove atoms; a real contact with less N to draw on could have another barrier", "at electron barriers under 0.29 eV the Fermi level is inside r²SCAN's own conduction band, whose electrons may hold the barrier up", "in its cell the two crystals have mixed, so the interface isn't abrupt: the barrier there is that of the mixed layer found, and not of the contact's own crystal and face, and the interface energy includes the heat of that reaction, as far as this thin cell and short search let it go", "the search could add or remove atoms at the chemical potentials given, as if from a reservoir, and the interface energy includes what that gained; had the two crystals been their only source, with pure elements left over, the same cells would give 0.69 J/m², or less if those elements reacted in turn"]}, "run_times": ["structure search with the learned potential PET-MAD (180 atoms): 567 s on 16 vCPUs (Intel Xeon).", "r²SCAN relaxation in our DFT code (180 atoms): 656 s on 16 vCPUs (Intel Xeon).", "r²SCAN single point in our DFT code (180 atoms): 1,939 s on 16 vCPUs (Intel Xeon)."]}